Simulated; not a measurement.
{"formula": "Ca3Ta2O8", "space_group": "Cmce", "property": "lattice thermal conductivity", "of": {"temperature_K": 300}, "method": {"name": "the phonons' Boltzmann equation with three-phonon, four-phonon and isotope scattering, and wave-like tunnelling between branches, on forces from r²SCAN", "program": "The DFT code, phono3py 4.13 and FourPhonon 1.3, with our own scripts for the force constants", "known_error": "In our test of r²SCAN near 300 K on 44 crystals that are bonded in three dimensions, it lay typically 13% above single crystals' measured values and 50% above polycrystals', and one in ten was off by a factor of 2."}, "notes": ["The crystal is taken as perfectly ordered, and any mixing of its elements on one kind of site, as in a solid solution, would usually lower the conductivity, and greatly if their masses differ widely.", "The conductivity is a mean over directions, for the perfect lattice as it is at 0 K, whether or not that survives to this temperature.", "The force constants were fitted to the forces in 54 randomly displaced supercells, with Born charges found by perturbation theory with r²SCAN.", "The strongest bonds set the cubic forces' share, which says little of a loosely held atom.", "The carriers' medians are weighted by the heat that each mode carries, and that of the free path needn't be the product of the other two. These medians follow whichever modes still carry the heat, so more scattering can raise them.", "Branches are counted from the lowest at each wavevector.", "The phonons' mesh has 210 wavevectors, and a listed mode's share of the heat is that of all its equivalent wavevectors together. The modes nearest Γ also stand for the longer waves that the mesh misses, so their shares, and those of the lowest frequencies, depend on the mesh.", "Tunnelling between branches is in the conductivity, and is left out of the shares of the heat and of the medians.", "An element's sites are numbered in the order in which the structure lists them.", "Wavevectors q are in the reciprocal axes of the conventional cell. After ≡ comes the shortest equivalent one.", "The values leave out spin–orbit coupling.", "The remaining notes are on the crystal's structure and ground state.", "In a wide-gap oxide of Ti, V, Nb, Ta, Mo or W, the gap in r²SCAN is typically 0 to 15% below the measured edge of absorption, by our tests."], "caution": "The crystal's structure or ground state is in some doubt; see the notes after the results.", "structure": {"cell": {"a": 6.791, "b": 12.611, "c": 9.216}, "sites": [["Ca", "4a", 0, 0, 0], ["Ca", "8e", 0.25, 0.142, 0.25], ["Ta", "8f", 0, 0.1148, 0.6179], ["O", "8f", 0, 0.0024, 0.252], ["O", "8f", 0, 0.2406, 0.7211], ["O", "16g", 0.2209, 0.114, 0.5015]], "relaxed_in": "r²SCAN", "starting_structure": "a calculated one from the Alexandria database"}, "values": {"conductivity_W_per_m_K": 4.5, "conductivity_by_axis_W_per_m_K": {"a": 5.4, "b": 3.5, "c": 4.6}, "isotopically_pure_conductivity_W_per_m_K": 4.5, "conductivity_in_100_nm_grains_W_per_m_K": 2.9, "conductivity_by_axis_within_one_100_nm_grain_W_per_m_K": {"a": 3.4, "b": 2.4, "c": 2.9}, "frequency_below_which_heat_is_carried_in_100_nm_grains_cm-1": {"50%": 59, "90%": 215}, "percent_of_heat_by_the_lowest_three_branches_in_100_nm_grains": 60, "lattice_thermal_diffusivity_mm2_per_s": 2.1, "isochoric_heat_capacity_MJ_per_m3_K": 2.12, "heat_carriers": {"median_free_path_nm": 52, "median_speed_km_per_s": 2.7, "median_lifetime_ps": 19, "percent_of_heat_capacity_that_carries_half_the_heat": 0.6}, "frequency_below_which_heat_is_carried_cm-1": {"50%": 47, "90%": 154}, "percent_of_heat_by_frequency_cm-1": {"0 to 25": 14, "25 to 50": 39, "50 to 75": 23, "75 to 100": 8, "100 to 125": 3, "125 to 150": 2, "150 to 175": 2, "175 to 200": 1, "200 to 225": 1, "225 to 250": 1, "over 250": 5}, "percent_of_heat_by_branch": {"1": 28, "2": 26, "3": 21, "4": 2, "5": 2, "6": 1, "7 to 78": 20}, "modes_that_carry_the_most_heat": [{"branch": 2, "at": "q = (0, 0, 1/5)", "equivalent_wavevectors": 2, "frequency_cm-1": 21, "speed_km_per_s": 2.8, "lifetime_ps": 130, "percent_of_heat": 4.3}, {"branch": 3, "at": "q = (1/7, 0, 1/5)", "equivalent_wavevectors": 4, "frequency_cm-1": 50, "speed_km_per_s": 4.5, "lifetime_ps": 26, "percent_of_heat": 3.9}, {"branch": 1, "at": "q = (1/7, 0, 0)", "equivalent_wavevectors": 2, "frequency_cm-1": 20, "speed_km_per_s": 2.9, "lifetime_ps": 110, "percent_of_heat": 3.8}, {"branch": 3, "at": "q = (1/7, 0, 0)", "equivalent_wavevectors": 2, "frequency_cm-1": 37, "speed_km_per_s": 5.0, "lifetime_ps": 33, "percent_of_heat": 3.3}, {"branch": 3, "at": "q = (0, 0, 1/5)", "equivalent_wavevectors": 2, "frequency_cm-1": 36, "speed_km_per_s": 4.7, "lifetime_ps": 35, "percent_of_heat": 3.2}, {"branch": 1, "at": "q = (1/7, 1/3, 1/5)", "equivalent_wavevectors": 8, "frequency_cm-1": 37, "speed_km_per_s": 2.6, "lifetime_ps": 26, "percent_of_heat": 2.5}, {"branch": 3, "at": "q = (0, 1/3, 0)", "equivalent_wavevectors": 2, "frequency_cm-1": 46, "speed_km_per_s": 4.8, "lifetime_ps": 19, "percent_of_heat": 2.4}, {"branch": 2, "at": "q = (1/7, 0, 0)", "equivalent_wavevectors": 2, "frequency_cm-1": 21, "speed_km_per_s": 3.0, "lifetime_ps": 62, "percent_of_heat": 2.3}], "heat_capacity_weighted_anharmonic_linewidth_percent_of_frequency": 2.2, "cubic_forces_at_classical_thermal_displacements_percent_of_harmonic": 16, "four_phonon_percent_of_heat_carrying_phonons_scattering": 4, "tunnelling_percent_of_conductivity": 9}, "ground_state": {"method": "r²SCAN", "program": "dft", "energy_above_hull_meV_per_atom": 95, "magnetic_order": "none"}, "notes_on_the_results": {"notes": ["The conductivity would be 4% higher without four-phonon scattering, and unchanged in the relaxation-time approximation.", "Our own correction for the longest sound waves, which phono3py's mesh samples poorly, gives 17% of the conductivity.", "The grains' walls are taken to scatter every phonon. The conductivity in grains includes 0.41 W/(m K) of tunnelling, which was calculated again with the walls' scattering added to the modes' widths. The values by axis within one grain include tunnelling.", "Tunnelling isn't calculated again for the mean values without four-phonon scattering and with one isotope of each element, but is held at 0.41 W/(m K).", "By the fitted force constants, the lowest optical mode at Γ is 71 cm⁻¹, moving the atoms mostly along a, with 76% of its kinetic energy on Ta and 22% on O (20% on O3); and the lowest mode of the waves that double the cell, at the zone-boundary point q = (1, 0, 0) ≡ (0, 1, 0), is 40 cm⁻¹, moving the atoms mostly along c, with 60% of its kinetic energy on Ta, 21% on Ca (13% on Ca2) and 19% on O (10% on O3). Under 40 cm⁻¹ the fit can be off by tens of cm⁻¹, and can hide a weak instability. A mode can be low because its atoms are heavy, so these shares needn't show which atom is held most loosely.", "A separate calculation of its harmonic spectrum, by frozen waves, found no imaginary mode at its own wavevectors.", "The remaining notes are on the crystal's structure and ground state.", "Another structure of this formula, one from the Materials Project in space group I4_1/a, lies 70 meV per atom below the crystal."]}, "run_times": {"this_property": ["Drawing of randomly displaced supercells: 3 s on 4 vCPUs (AMD EPYC).", "r²SCAN single point, 50 runs: from 6 s (104 atoms, 2 k-points) to 43 s (130 atoms, 6 k-points) on 16 vCPUs (AMD EPYC), summing to 14 min.", "r²SCAN single point, 8 runs: from 17 s to 22 s (both of those: 78 atoms, 2 k-points) on 4 vCPUs (AMD EPYC), summing to 2.6 min.", "r²SCAN DFPT permittivity and Born charges with their ground state (26 atoms, 24 k-points, further k-points of its own for the field's response): 20 s on 16 vCPUs (AMD EPYC).", "phono3py and FourPhonon, phonon Boltzmann transport with three-phonon scattering and randomly sampled four-phonon processes, after a fit of force constants to given forces (26 atoms, 210 three-phonon q-points): 3.9 min on 16 vCPUs (AMD EPYC).", "Together these used 5.1 vCPU-hours."]}}